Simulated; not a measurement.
{"formula": "ZrAs2", "space_group": "Pnma", "property": "phonon-limited electrical resistivity", "method": {"name": "Harmonic phonons and their coupling to the electrons by linear response in r²SCAN, without spin–orbit coupling, and then the Boltzmann equation, whose result our own script scales to the converged plasma energy", "program": "dft", "known_error": "In our tests it gave 0.35 to 1.6 times the measured resistivities of 37 compounds, and typically 0.85 times."}, "notes": ["The mesh of phonons stands for a supercell 11 Å wide. The electrons' smearing of 0.4 eV, with which the phonons were calculated, can hide a weak charge-density wave. For the sums over the Fermi surface, the phonons and their coupling were interpolated onto a much denser mesh.", "The resistivity that is given without an axis is the inverse of the conductivity's mean over directions, the mean free path is a mean too, and the plasma energy a root mean square.", "In our tests on 20 superconductors, λ in r²SCAN was typically 1.5 times the value inferred from experiment."], "caution": "Some of these results are doubtful; see the notes after them.", "structure": {"cell": {"a": 6.831, "b": 3.714, "c": 9.087}, "sites": [["Zr", "4c", 0.225, 0.25, 0.1612], ["As", "4c", 0.0844, 0.25, 0.8514], ["As", "4c", 0.1179, 0.25, 0.458]], "relaxed_in": "r²SCAN", "starting_structure": "a measured one from the Crystallography Open Database"}, "values": {"resistivity_300K_microohm_cm": 53, "resistivity_by_axis_300K_microohm_cm": {"a": 40, "b": 43, "c": 130}, "resistivity_rise_300K_percent_per_K": 0.37, "resistivity_77K_microohm_cm": 7.3, "resistivity_of_8nm_wire_along_best_of_three_axes_300K_microohm_cm": 82, "current_weighted_mean_free_path_300K_nm": 16, "drude_lifetime_300K_fs": 28, "electronic_thermal_conductivity_by_wiedemann_franz_300K_W_per_m_K": 14, "plasma_energy_eV": 1.8, "plasma_energy_by_axis_eV": {"a": 2.1, "b": 2.0, "c": 1.2}, "root_mean_square_fermi_speed_1e6_m_per_s": 0.45, "states_of_both_spins_at_fermi_level_per_eV_per_atom": 0.12, "electron_phonon_coupling_lambda": 0.15, "transport_electron_phonon_coupling": 0.15, "phonon_energy_below_which_half_of_the_transport_coupling_lies_meV": 21, "phonon_energy_below_which_half_of_the_resistivity_at_77K_lies_meV": 18}, "ground_state": {"method": "r²SCAN", "program": "dft", "energy_above_hull_meV_per_atom": 0, "magnetic_order": "none"}, "notes_on_the_results": {"notes": ["The ground state is a semimetal, whose bands overlap by under 0.5 eV, so the values depend strongly on where the functional puts the bands' edges. Two such crystals that we compared with measurements got only about a third of their measured resistivities.", "In μΩ cm, the resistivity is 1207 times the transport coupling, λ_tr, over the square of the plasma energy in eV, times 0.95 for how fully 300 K excites the phonons, and times 1.02 for the rest: the current favours the states that scatter least, and the bands change within kT of the Fermi level. The rise with temperature and the value at 77 K are by Ziman's formula, which at 77 K lay 10 to 80% above the full Boltzmann equation in our tests.", "The wire is a square one along a, the best of three directions at right angles, whose walls scatter every electron diffusely. Wires in other directions may differ: in our two tests on cubic metals, they gave up to 7% more in NiAl, and about twice as much in ReO₃.", "The mean free path isn't scaled to the converged plasma energy, and its convergence with the mesh for the Fermi surface wasn't checked. With an eighth of the points on the mesh for the Fermi surface, the resistivity comes out 2% lower, and the wire's differs by 2%. The full mesh's density of states is within 3% of the converged one. The phonons' own mesh wasn't refined. At q = (0, 0, 0.5), q = (0, 0.5, 0), q = (0, 0.5, 0.5), q = (0.5, 0, 0), q = (0.5, 0.5, 0) and q = (0.5, 0.5, 0.5) in the reciprocal axes of the cell that is given, where a distortion would double the primitive cell, the phonons are merely interpolated, so an instability there could be missed.", "The remaining notes are on the crystal's structure and ground state.", "Learned potentials relaxed some other structures of this formula and put them higher, and DFT didn't calculate them, so one may still be lower."]}, "run_times": {"this_property": ["r²SCAN single point, 2 runs (12 atoms): 8 s (40 k-points) and 17 s (396 k-points) on 4 vCPUs (Intel Xeon 6975P-C).", "r²SCAN relaxation (12 atoms, 168 k-points, 3 steps): 13 s on 4 vCPUs (Intel Xeon 6975P-C).", "r²SCAN DFPT electron–phonon coupling with its ground state, Boltzmann resistivity and Eliashberg equations (12 atoms, 162 k-points, 6-point q-mesh, 3,072-point fine k- and q-mesh): 46 min on 60 vCPUs (Intel Xeon).", "Together these used 46 vCPU-hours."]}}